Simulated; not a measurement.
{"formula": "Zr3Ni4Bi2Sb2", "space_group": "I-42m", "property": "Seebeck coefficient against doping and temperature", "of": {"carriers": "electrons"}, "method": {"name": "Boltzmann equation at a constant relaxation time, on r²SCAN's bands with spin–orbit coupling", "program": "The DFT code and BoltzTraP2 26.3.1", "known_error": "In our tests on 18 doped crystals with gaps under 1 eV in r²SCAN, it missed 76 measured coefficients by 24 μV/K in the median, and nine in ten by under 100."}, "notes": ["BoltzTraP2 interpolated the bands from 188 k-points that symmetry leaves distinct, and misses further points near the edges by about 2 meV.", "In an intermetallic compound of a transition metal, HSE06 can make the gap far too wide.", "Each mass is that of one parabolic band with as many electrons and the same conductivity or Seebeck coefficient. Those are of the electrons alone, and count the undoped crystal's own among them.", "The values without an axis are for grains of all orientations side by side.", "While one sign of carrier conducts, the coefficient depends on how the relaxation time changes with energy, and not on its length. The second set of values has scattering in proportion to the density of states, which in doped crystals missed measurements by more, nearly always falling short, and sometimes had the wrong sign.", "Doping only moves the Fermi level in the static crystal's bands, which is crude at 10²¹ per cm³. Phonon drag and polarons are left out, and whether the crystal can be so doped or so heated isn't calculated.", "The remaining notes are on the crystal's structure and ground state.", "Without spin–orbit coupling, the gap in r²SCAN of a compound of Pb, Bi or Po can be far wider than the real one, as it is in PbTe and Bi₂Te₃."], "caution": "Some of these results are doubtful; see the notes after them.", "structure": {"cell": {"a": 6.12, "c": 12.205}, "sites": [["Zr", "2a", 0, 0, 0], ["Zr", "4d", 0, 0.5, 0.25], ["Ni", "8i", 0.2379, 0.2379, 0.1334], ["Bi", "4c", 0, 0.5, 0], ["Sb", "4e", 0, 0, 0.2619]], "relaxed_in": "r²SCAN", "starting_structure": "a calculated one from the Open Quantum Materials Database"}, "values": {"net_doping_per_cm3": [1e+18, 1e+19, 1e+20, 1e+21], "seebeck_coefficient_microvolt_per_K": {"300 K": [-534, -341, -175, -60], "600 K": [-411, -457, -271, -112], "900 K": [-113, -309, -323, -151]}, "seebeck_coefficient_with_scattering_by_density_of_states_microvolt_per_K": {"300 K": [-422, -234, -102, -33], "600 K": [-321, -362, -190, -61], "900 K": [-15, -202, -242, -91]}, "seebeck_coefficient_by_axis_microvolt_per_K": {"a": {"300 K": [-515, -324, -169, -65], "600 K": [-275, -454, -274, -121], "900 K": [20, -219, -331, -163]}, "c": {"300 K": [-560, -364, -181, -54], "600 K": [-627, -460, -266, -99], "900 K": [-452, -458, -314, -134]}}, "conductivity_over_relaxation_time_1e18_per_ohm_m_s": {"300 K": [0.033, 0.32, 3.2, 33], "600 K": [0.047, 0.32, 3.2, 32], "900 K": [0.4, 0.52, 3.2, 30]}, "conductivity_over_relaxation_time_by_axis_1e18_per_ohm_m_s": {"a": {"300 K": [0.029, 0.28, 2.5, 27], "600 K": [0.044, 0.26, 2.6, 27], "900 K": [0.44, 0.49, 2.6, 26]}, "c": {"300 K": [0.041, 0.41, 4.5, 45], "600 K": [0.055, 0.44, 4.5, 42], "900 K": [0.34, 0.59, 4.2, 38]}}, "undoped_seebeck_coefficient_microvolt_per_K": {"300 K": 116, "600 K": -6, "900 K": -83}, "undoped_seebeck_coefficient_with_scattering_by_density_of_states_microvolt_per_K": {"300 K": -152, "600 K": 49, "900 K": 11}, "undoped_seebeck_coefficient_by_axis_microvolt_per_K": {"a": {"300 K": 408, "600 K": 189, "900 K": 51}, "c": {"300 K": -1095, "600 K": -646, "900 K": -446}}, "undoped_conductivity_over_relaxation_time_1e18_per_ohm_m_s": {"300 K": 5.1e-05, "600 K": 0.035, "900 K": 0.4}, "undoped_conductivity_over_relaxation_time_by_axis_1e18_per_ohm_m_s": {"a": {"300 K": 6.2e-05, "600 K": 0.041, "900 K": 0.44}, "c": {"300 K": 3e-05, "600 K": 0.025, "900 K": 0.32}}, "undoped_carriers_of_each_sign_per_cm3": {"300 K": 710000000000000.0, "600 K": 5.3e+17, "900 K": 7.1e+18}, "fermi_level_above_the_conduction_band_bottom_eV": {"300 K": [-0.08, -0.02, 0.06, 0.22], "600 K": [-0.23, -0.12, 0.01, 0.21], "900 K": [-0.26, -0.22, -0.06, 0.18]}, "conductivity_mass_in_electron_masses": {"300 K": [0.86, 0.87, 0.89, 0.86], "600 K": [0.88, 0.88, 0.88, 0.88], "900 K": [0.9, 0.9, 0.9, 0.93]}, "seebeck_mass_in_electron_masses": {"300 K": [1.4, 1.4, 1.7, 2.0], "600 K": [1.8, 1.8, 1.9, 2.1], "900 K": [1.9, 1.9, 2.0, 2.0]}, "highest_power_factor_over_relaxation_time_1e10_W_per_m_K2_s": {"300 K": 13, "600 K": 40, "900 K": 69}, "doping_at_that_power_factor_per_cm3": {"300 K": 5e+20, "600 K": 9e+20, "900 K": 1e+21}, "seebeck_coefficient_at_that_power_factor_microvolt_per_K": {"300 K": -88, "600 K": -120, "900 K": -151}, "with_a_coefficient_of_at_least_100_microvolt_per_K": {"highest_power_factor_over_relaxation_time_1e10_W_per_m_K2_s": {"300 K": 13}, "doping_at_that_power_factor_per_cm3": {"300 K": 4e+20}, "seebeck_coefficient_at_that_power_factor_microvolt_per_K": {"300 K": -100}}, "gap_of_these_bands_eV": 0.56}, "ground_state": {"method": "r²SCAN", "program": "dft", "energy_above_hull_meV_per_atom": 0, "magnetic_order": "none"}, "notes_on_the_results": {"notes": ["The undoped crystal's own electrons and holes change the coefficient by 10 μV/K or more up to 10¹⁸ per cm³ at 600 K and up to 10¹⁹ at 900 K, and the second set's often at heavier doping and lower temperature too. Those values hang on the gap, and on giving electrons and holes the same relaxation time. HSE06 gives these bands a gap of 0.59 eV.", "The bands have a gap of 0.56 eV, against a gap of 0.58 eV without spin–orbit coupling.", "Within 0.3 eV of their bottom, the conduction bands have minima at the zone-boundary point k = (0, 0, 1) (one valley), at the zone-boundary point k = (0, 0, 1) (one valley, 0.05 eV higher) and at the zone-boundary point k = (0, 0, 1) (one valley, 0.12 eV higher). Here k is in the reciprocal axes of the conventional cell. Valleys with a barrier of under 15 meV between them count as one.", "The undoped values hang on the gap, and the coefficient above all on the assumption that electrons and holes have the same relaxation time. At 300, 600 and 900 K the two sets disagree even in its sign, so the bands alone don't settle it. At 300 K they hold only for a perfect crystal, since a real one's defects can outnumber so few carriers. At 300 K the coefficient can be tens of μV/K off, since the sums count no state over 18 kT from the Fermi level.", "The highest power factor is sought among the dopings of 10¹⁷ to 10²¹ per cm³ that give the coefficient the carriers' own sign, and leave the Fermi level within 0.5 eV of the gap. At 900 K it is still rising at one of those limits. At 300 K its coefficient is under 100 μV/K in size, so the carriers' own conduction of heat would leave a poor thermoelectric."]}, "run_times": {"this_property": ["r²SCAN+SOC single point with band energies, 3 runs (11 atoms, 75 k-points): from 21 s (bands at 27 k-points) to 57 s (bands at 109 k-points) on 16 vCPUs (AMD EPYC), summing to 2.1 min.", "BoltzTraP2, band interpolation and Boltzmann transport (11 atoms, 24 bands, 188 irreducible k-points): 9 s on 4 vCPUs (Intel Xeon).", "BoltzTraP2, band interpolation and search for valleys (11 atoms, 24 bands, 188 irreducible k-points): 3 s on 4 vCPUs (Intel Xeon).", "Together these used 35 vCPU-minutes."]}}